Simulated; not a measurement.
{"step": "Al(CH3)F2* → Al(CH3)F* + F*", "face": "IrAl(110)", "about": "Part of a network of reactions for the thermal atomic layer deposition of IrAl on itself. The slab was cut from the crystal at rev-vdW-DF2's lattice (a = 3.006 Å), and is 6.5 Å thick, with its lowest 50% of atoms held and Al and Ir outermost. In rev-vdW-DF2 it had the lowest surface energy, by only 1 to 3%, of 8 endings of 5 low-index faces that aren't polar, each in its smallest cell, at chemical potentials midway between those of the film's equilibria with its two neighbouring solids. In rev-vdW-DF2's tests of this slab with Cl, CO and an adatom, a finer k-mesh than the energies' moved an energy of adsorption by up to 0.04 eV (2.2%), a wider cell (where the site was the same) by 0.02 eV (1.0%), and more held layers by 0.08 eV (4.1%), where the percentages are of those energies' mean size.", "method": "Plane-wave PAW DFT in our DFT code. rev-vdW-DF2 made the structures and vibrations, from starts that learned potentials proposed, and r²SCAN+rVV10, optB88-vdW and RPBE are single points on those structures. optB88-vdW is close kin to rev-vdW-DF2, so their agreement shows little, and RPBE has no dispersion, so it binds large fragments too weakly. A star marks what is adsorbed. Each fragment is alone in its cell on a clean face, where a film that grows is crowded and rough. Energies are electronic, with no zero-point energy unless they say so. The slab is Al32Ir32, with its lowest 32 atoms held, in a cell of 1.02 nm² by 25 Å, with a dipole correction. Its k-mesh is 2×2 shifted for structures and 3×3 for energies, which are extrapolated from a Gaussian smearing of 0.2 eV. Each energy had a search for lower electronic states. rev-vdW-DF2's also tested for a magnet, and the other methods have spin only where it found one. Wavenumbers are with the slab held still, so by the reduced mass the stretch of a bond to one of its atoms is too low, by up to about half where that atom is much the lighter. Reactants and products are each at their lowest found, and apart, from runs that aren't among those timed here. Free molecules and solids were relaxed in rev-vdW-DF2 too, in cells and meshes of their own, and each method has one cutoff for them and the slab. Atoms count as bonded within 1.22 times the sum of their covalent radii plus 0.1 Å, and hollows of different stacking aren't told apart.", "search": "The learned potential PET-MAD began 18 scans and 40 guesses with the bonds half made, and refined the lowest, which it also tried at 24 other places. Another learned potential climbed from 32 copies of the lowest tops. DFT tried 3 of the lowest paths, and a lower one may exist. Moves between sites and conformers are taken to be faster than the step. One calculator jumped between all these structures, which is the likely cause of any warning on its trajectory's energy.", "known_errors": ["Against 15 barriers of small molecules on Ru, Rh, Ir and NiAl, derived from measurements (three are those of functionals that match molecular beams, one of them RPBE), the mean absolute error was 0.41 eV (46% of the mean size) in rev-vdW-DF2, 0.50 (55%) in r²SCAN+rVV10, 0.35 (39%) in optB88-vdW and 0.16 (18%) in RPBE. On average rev-vdW-DF2 put the 7 from the gas 0.56 eV (77%) too low, the 5 splittings on the surface 0.29 eV (31%) too low and the 3 recombinations 0.28 eV (22%) too high. In rev-vdW-DF2, 29 differences between them of over 0.2 eV (0.87 on average) were 58% off, and 86% had the right sign. So rev-vdW-DF2 missed our pass mark (0.2 eV and 25%, with differences under 50% off and 85% right in sign). RPBE met it. Trends between faces are barely tested. No measured case had a halogen, a precursor or a large ligand, or was on Mo or a silicide.", "In all 26 whole reactions that were checked against tabulated enthalpies (of metal halides, carbonyls and RuO₄), all four methods put the way from the gaseous precursor to the film too far uphill, by a mean 1.6 to 1.9 eV a molecule (47% to 57% of the mean size). Their spread doesn't show this error, and how it's shared among the steps is unknown.", "A random 162 steps were searched again on PET-MAD alone, about three times as hard and from another seed. In rev-vdW-DF2 its top was over 0.1 eV lower (about 14% of a typical barrier) in 24, and that much higher in 11. Only 10 of the lower ones were converged saddles that lead to the products, and those were at most 0.5 eV lower.", "As a test of the program alone, VASP made r²SCAN+rVV10 single points on the same structures for 1099 steps of smaller fragments without spin. Its barriers differed from our DFT code's by a mean 0.004 eV (0.6% of their mean size), and by at most 0.03."], "outcome": "The top is a saddle that was converged on DFT's forces, with a negative curvature along its mode. DFT relaxations from its two sides gave the structures before and after it. Those could stop at 0.05 eV/Å, so either may be a shelf and no true minimum.", "top_above_the_reactants_eV": {"rev-vdW-DF2": 0.71, "r²SCAN+rVV10": 0.8, "optB88-vdW": 0.71, "RPBE": 0.66, "range": "0.14 eV, 19% of their mean size (0.09 eV without RPBE)"}, "top_above_the_free_molecule_eV": {"rev-vdW-DF2": -1.32, "r²SCAN+rVV10": -1.51, "optB88-vdW": -1.42, "RPBE": -0.64, "range": "0.87 eV, 71% of their mean size (0.19 eV without RPBE)", "signs": "agree"}, "reaction_energy_eV": {"rev-vdW-DF2": 0.69, "r²SCAN+rVV10": 0.79, "optB88-vdW": 0.7, "RPBE": 0.61, "range": "0.18 eV, 26% of their mean size (0.10 eV without RPBE)", "signs": "agree"}, "rates": {"about": "By transition-state theory, at kT/h over the highest in free energy of the top and the two sides, with no tunnelling, diffusion or count of equivalent paths. Where two fragments meet, a constant is per site, and is to be multiplied by both coverages. The adsorbate's atoms vibrate harmonically on a rigid slab, with imaginary modes and those under 50 cm⁻¹ raised to that, which understates the entropy of what is loosely bound.", "°C": [200, 300, 400], "forward": {"rev-vdW-DF2_zero_point_change_to_the_top_eV": -0.03, "rev-vdW-DF2_prefactor_over_the_top_at_300_°C_per_s": "2.1e+13", "log10_rate_constant_per_s": {"rev-vdW-DF2": [6.0, 7.3, 8.2], "r²SCAN+rVV10": [5.0, 6.5, 7.6], "optB88-vdW": [6.0, 7.3, 8.2], "RPBE": [6.5, 7.7, 8.6], "range": [1.5, 1.2, 1.0], "range_without_RPBE": [1.0, 0.8, 0.6]}}, "backward": {"rev-vdW-DF2_zero_point_change_to_the_top_eV": 0.0, "rev-vdW-DF2_prefactor_over_the_top_at_300_°C_per_s": "2.8e+12", "log10_rate_constant_per_s": {"rev-vdW-DF2": [12.3, 12.3, 12.3], "r²SCAN+rVV10": [12.3, 12.3, 12.4], "optB88-vdW": [12.3, 12.4, 12.4], "RPBE": [11.9, 12.0, 12.1], "range": [0.4, 0.4, 0.3], "range_without_RPBE": [0.0, 0.1, 0.1]}}, "from_the_gas": {"about": "Of an ideal gas that is trapped at every collision, and then either leaves or takes this step, on 15 sites a nm².", "collisions_per_site_and_s_at_10_Pa": [9000.0, 8200.0, 7600.0], "log10_chance_per_collision": {"rev-vdW-DF2": [0.0, 0.0, 0.0], "r²SCAN+rVV10": [0.0, 0.0, 0.0], "optB88-vdW": [0.0, 0.0, 0.0], "RPBE": [0.0, -0.1, -0.3], "range": [0.0, 0.1, 0.3], "range_without_RPBE": [0.0, 0.0, 0.0]}}}, "in_rev-vdW-DF2": {"apart": {"Al(CH3)F2*": "Al to 2 Al and 1 Ir; F to 1 Al (×2)", "Al(CH3)F*": "Al to 2 Al and 2 Ir; F to 1 Al", "F*": "F to 1 Al"}, "along_the_path": {"before": {"eV_against_the_top_on_the_structures_mesh": -0.68, "parting_Al1–F7_Å": 1.83, "bonded": "Al to 2 Al and 1 Ir; F to 1 Al (×2)"}, "top": {"eV_against_the_top_on_the_structures_mesh": 0.0, "parting_Al1–F7_Å": 3.06, "bonded": "Al to 1 Al and 2 Ir; F to 1 Al (×2)"}, "after": {"eV_against_the_top_on_the_structures_mesh": -0.04, "parting_Al1–F7_Å": 3.65, "bonded": "Al to 2 Al and 2 Ir; F to 1 Al (×2)"}}, "at_the_top": {"bonds_to_the_slab_Å": {"Al1–Ir(s)": [2.44, 2.94], "Al1–Al(s)": [2.76], "F6–Al(s)": [1.91], "F7–Al(s)": [1.71]}, "own_bonds_Å": {"Al1–C2": 1.94, "C2–H3": 1.1, "C2–H4": 1.1, "C2–H5": 1.1, "Al1–F6": 1.81}, "bader_charge_e": -0.37, "bader_charges_e": {"Al1": 2.15, "C2": -0.74, "H3": 0.02, "H4": 0.01, "H5": 0.03, "F6": -0.95, "F7": -0.89}, "work_function_eV": {"clean": 5.22, "with_it": 5.44}, "d_band_centre_of_the_bonded_atoms_when_clean_eV": -1.69, "largest_move_of_a_slab_atom_Å": 0.53, "wavenumbers_cm-1": "82i 58 75 87 100 113 154 176 247 327 509 540 629 665 672 1173 1393 1395 2935 3013 3023", "structure_Å": "Al1 0.00 0.00 1.98; C2 -0.66 0.52 3.73; H3 0.15 0.95 4.35; H4 -1.47 1.26 3.66; H5 -1.05 -0.37 4.25; F6 1.71 -0.58 2.03; F7 0.06 -3.05 2.23; Al(s) 1.91 -0.76 0.14; Ir(s) 0.93 1.74 -0.20; Ir(s) -0.79 -0.71 -0.22; Al(s) 0.05 -3.13 0.53"}}, "notes": ["No barrier was sought between the gas and its adsorbed state."], "run_times": ["a search for a fragment's poses with the learned potential PET-MAD (71 atoms): 271 s on 16 vCPUs (AMD EPYC).", "a search for a step's saddles with the learned potential PET-MAD (71 atoms): 418 s on 16 vCPUs (Intel Xeon).", "rev-vdW-DF2 search for a saddle and its ends in our DFT code, with the learned potential PET-MAD choosing the steps, 2 runs (71 atoms): 337 to 437 s each on 16 vCPUs (AMD EPYC, Intel Xeon).", "rev-vdW-DF2 relaxation of a slab in our DFT code (64 atoms): 18 s on 16 vCPUs (AMD EPYC).", "rev-vdW-DF2 single point on a slab in our DFT code, with a search for lower electronic states, 3 runs (64 to 71 atoms): 13 to 173 s each on 16 vCPUs (AMD EPYC).", "r²SCAN+rVV10 single point on a slab in our DFT code, with a search for lower electronic states, 2 runs (64 to 71 atoms): 79 to 104 s each on 16 vCPUs (AMD EPYC).", "optB88-vdW single point on a slab in our DFT code, with a search for lower electronic states, 2 runs (64 to 71 atoms): 30 to 35 s each on 16 vCPUs (AMD EPYC).", "RPBE single point on a slab in our DFT code, with a search for lower electronic states, 2 runs (64 to 71 atoms): 19 to 27 s each on 16 vCPUs (AMD EPYC).", "searches for saddles and their ends with a learned potential, and not DFT (71 atoms): 50 s on one shared H100.", "rev-vdW-DF2 force constants of an adsorbate by finite differences in our DFT code, 2 runs (71 atoms): 163 to 266 s each on 16 vCPUs (AMD EPYC)."]}